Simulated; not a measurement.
{"step": "cyclo[CH(O)CHCHCHCH]* → cyclo[CCHCH(O)CHCH]* + H*", "face": "Mo(321)", "about": "Part of a network of reactions for the thermal atomic layer deposition of Mo on itself. The slab was cut from the crystal at rev-vdW-DF2's lattice (a = 3.149 Å), and is 8.2 Å thick, with its lowest 45% of atoms held. It has narrow (110) terraces, between close-packed steps. In rev-vdW-DF2's tests of this slab with Cl, CO and an adatom, a finer k-mesh than the energies' moved an energy of adsorption by up to 0.02 eV (0.9%), a wider cell (where the site was the same) by 0.010 eV (0.5%), and more held layers by 0.007 eV (0.4%), where the percentages are of those energies' mean size.", "method": "Plane-wave PAW DFT in our DFT code. rev-vdW-DF2 made the structures and vibrations, from starts that learned potentials proposed, and r²SCAN+rVV10, optB88-vdW and RPBE are single points on those structures. optB88-vdW is close kin to rev-vdW-DF2, so their agreement shows little, and RPBE has no dispersion, so it binds large fragments too weakly. A star marks what is adsorbed. Each fragment is alone in its cell on a clean face, where a film that grows is crowded and rough. Energies are electronic, with no zero-point energy unless they say so. The slab is Mo66, with its lowest 30 atoms held, in a cell of 1.11 nm² by 25 Å, with a dipole correction. Its k-mesh is 2×2 shifted for structures and 3×3 for energies, which are extrapolated from a Gaussian smearing of 0.2 eV. Each energy had a search for lower electronic states. rev-vdW-DF2's also tested for a magnet, and the other methods have spin only where it found one. Wavenumbers are with the slab held still, so by the reduced mass the stretch of a bond to one of its atoms is too low, by up to about half where that atom is much the lighter. Reactants and products are each at their lowest found, and apart, from runs that aren't among those timed here. Atoms count as bonded within 1.22 times the sum of their covalent radii plus 0.1 Å, and hollows of different stacking aren't told apart.", "search": "The learned potential PET-MAD began 18 scans and 40 guesses with the bonds half made, and refined the lowest, which it also tried at 24 other places. Another learned potential climbed from 32 copies of the lowest tops. DFT tried 1 of the lowest paths, and a lower one may exist. Moves between sites and conformers are taken to be faster than the step. One calculator jumped between all these structures, which is the likely cause of any warning on its trajectory's energy.", "known_errors": ["Against 15 barriers of small molecules on Ru, Rh, Ir and NiAl, derived from measurements (three are those of functionals that match molecular beams, one of them RPBE), the mean absolute error was 0.41 eV (46% of the mean size) in rev-vdW-DF2, 0.50 (55%) in r²SCAN+rVV10, 0.35 (39%) in optB88-vdW and 0.16 (18%) in RPBE. On average rev-vdW-DF2 put the 7 from the gas 0.56 eV (77%) too low, the 5 splittings on the surface 0.29 eV (31%) too low and the 3 recombinations 0.28 eV (22%) too high. In rev-vdW-DF2, 29 differences between them of over 0.2 eV (0.87 on average) were 58% off, and 86% had the right sign. So rev-vdW-DF2 missed our pass mark (0.2 eV and 25%, with differences under 50% off and 85% right in sign). RPBE met it. Trends between faces are barely tested. No measured case had a halogen, a precursor or a large ligand, or was on Mo or a silicide.", "A random 162 steps were searched again on PET-MAD alone, about three times as hard and from another seed. In rev-vdW-DF2 its top was over 0.1 eV lower (about 14% of a typical barrier) in 24, and that much higher in 11. Only 10 of the lower ones were converged saddles that lead to the products, and those were at most 0.5 eV lower.", "As a test of the program alone, VASP made r²SCAN+rVV10 single points on the same structures for 1099 steps of smaller fragments without spin. Its barriers differed from our DFT code's by a mean 0.004 eV (0.6% of their mean size), and by at most 0.03."], "outcome": "The top is a saddle that was converged on DFT's forces, with a negative curvature along its mode. DFT relaxations from its two sides gave the structures before and after it. Those could stop at 0.05 eV/Å, so either may be a shelf and no true minimum.", "top_above_the_reactants_eV": {"rev-vdW-DF2": 0.81, "r²SCAN+rVV10": 0.87, "optB88-vdW": 0.91, "RPBE": 1.02, "range": "0.21 eV, 23% of their mean size (0.10 eV without RPBE)"}, "reaction_energy_eV": {"rev-vdW-DF2": -0.15, "r²SCAN+rVV10": -0.18, "optB88-vdW": -0.08, "RPBE": 0.21, "range": "0.39 eV, 252% of their mean size (0.10 eV without RPBE)", "signs": "differ, but only by RPBE's"}, "rates": {"about": "By transition-state theory, at kT/h over the highest in free energy of the top and the two sides, with no tunnelling, diffusion or count of equivalent paths. Where two fragments meet, a constant is per site, and is to be multiplied by both coverages. The adsorbate's atoms vibrate harmonically on a rigid slab, with imaginary modes and those under 50 cm⁻¹ raised to that, which understates the entropy of what is loosely bound.", "°C": [200, 300, 400], "forward": {"rev-vdW-DF2_zero_point_change_to_the_top_eV": -0.18, "rev-vdW-DF2_prefactor_over_the_top_at_300_°C_per_s": "7.2e+12", "log10_rate_constant_per_s": {"rev-vdW-DF2": [6.0, 7.3, 8.2], "r²SCAN+rVV10": [5.5, 6.8, 7.8], "optB88-vdW": [5.0, 6.4, 7.4], "RPBE": [3.8, 5.5, 6.6], "range": [2.2, 1.8, 1.6], "range_without_RPBE": [1.0, 0.9, 0.8]}}, "backward": {"rev-vdW-DF2_zero_point_change_to_the_top_eV": -0.01, "rev-vdW-DF2_prefactor_over_the_top_at_300_°C_per_s": "8.5e+12", "log10_rate_constant_per_s": {"rev-vdW-DF2": [2.7, 4.6, 5.8], "r²SCAN+rVV10": [1.8, 3.8, 5.2], "optB88-vdW": [2.4, 4.3, 5.6], "RPBE": [4.3, 5.9, 7.0], "range": [2.5, 2.1, 1.8], "range_without_RPBE": [0.9, 0.8, 0.6]}}}, "in_rev-vdW-DF2": {"apart": {"cyclo[CH(O)CHCHCHCH]*": "O to 2 Mo; C to 1 Mo (×2); C to 2 Mo (×3)", "H*": "H to 2 Mo", "cyclo[CCHCH(O)CHCH]*": "O to 3 Mo; C to 1 Mo (×2); C to 3 Mo (×2); H to 1 Mo"}, "along_the_path": {"before": {"eV_against_the_top_on_the_structures_mesh": -0.66, "parting_C6–H7_Å": 1.09, "bonded": "O to 2 Mo; C to 1 Mo (×3); C to 2 Mo (×2)"}, "top": {"eV_against_the_top_on_the_structures_mesh": 0.0, "parting_C6–H7_Å": 1.6, "bonded": "O to 2 Mo; C to 1 Mo (×2); C to 3 Mo; H to 2 Mo; C to 2 Mo"}, "after": {"eV_against_the_top_on_the_structures_mesh": -0.78, "parting_C6–H7_Å": 3.29, "bonded": "O to 2 Mo; C to 1 Mo (×2); C to 3 Mo; H to 2 Mo; C to 2 Mo"}}, "at_the_top": {"bonds_to_the_slab_Å": {"O1–Mo(s)": [2.1, 2.11], "C4–Mo(s)": [2.16], "C6–Mo(s)": [2.25, 2.26, 2.38], "H7–Mo(s)": [1.92, 2.09], "C8–Mo(s)": [2.1], "C10–Mo(s)": [2.4, 2.56]}, "own_bonds_Å": {"O1–C2": 1.48, "C2–C4": 1.53, "C4–C6": 1.5, "C6–C8": 1.5, "C2–C10": 1.54, "C8–C10": 1.47}, "bader_charge_e": -1.95, "bader_charges_e": {"O1": -1.06, "C2": 0.42, "C4": -0.24, "C6": -0.5, "C8": -0.22, "C10": -0.28}, "work_function_eV": {"clean": 4.45, "with_it": 4.2}, "d_band_centre_of_the_bonded_atoms_when_clean_eV": -0.18, "largest_move_of_a_slab_atom_Å": 0.16, "wavenumbers_cm-1": "969i 158 193 238 300 342 404 441 491 545 579 634 675 700 750 788 824 853 878 908 955 1002 1060 1110 1160 1219 1235 1243 1251 2912 3020 3025 3036", "structure_Å": "O1 0.00 0.00 1.64; C2 -0.64 -1.26 2.07; H3 -0.79 -1.15 3.16; C4 -1.94 -1.56 1.32; H5 -2.89 -1.38 1.83; C6 -1.76 -2.88 0.62; H7 -2.83 -4.07 0.56; C8 -0.58 -3.55 1.25; H9 -0.65 -4.54 1.71; C10 0.27 -2.45 1.72; H11 1.08 -2.69 2.41; Mo(s) 1.21 -0.74 0.08; Mo(s) -0.78 1.21 0.10; Mo(s) -1.76 -1.11 -0.79; Mo(s) -2.70 -3.60 -1.30; Mo(s) 0.28 -3.07 -0.60; Mo(s) -4.81 -4.51 0.03"}}, "run_times": ["a search for a fragment's poses with the learned potential PET-MAD (77 atoms): 507 s on 16 vCPUs (AMD EPYC).", "a search for a step's saddles with the learned potential PET-MAD (77 atoms): 448 s on 16 vCPUs (AMD EPYC).", "rev-vdW-DF2 search for a saddle and its ends in our DFT code, with the learned potential PET-MAD choosing the steps (77 atoms): 486 s on 16 vCPUs (AMD EPYC).", "rev-vdW-DF2 relaxation of a slab in our DFT code (66 atoms): 29 s on 16 vCPUs (AMD EPYC).", "rev-vdW-DF2 single point on a slab in our DFT code, with a search for lower electronic states, 3 runs (66 to 77 atoms): 16 to 522 s each on 16 vCPUs (AMD EPYC).", "r²SCAN+rVV10 single point on a slab in our DFT code, with a search for lower electronic states, 2 runs (66 to 77 atoms): 117 to 1,576 s each on 16 vCPUs (AMD EPYC, Intel Xeon).", "optB88-vdW single point on a slab in our DFT code, with a search for lower electronic states, 2 runs (66 to 77 atoms): 36 to 84 s each on 16 vCPUs (AMD EPYC, Intel Xeon).", "RPBE single point on a slab in our DFT code, with a search for lower electronic states, 2 runs (66 to 77 atoms): 34 to 59 s each on 16 vCPUs (AMD EPYC).", "searches for saddles and their ends with a learned potential, and not DFT (77 atoms): 15 s on one shared H100.", "rev-vdW-DF2 force constants of an adsorbate by finite differences in our DFT code, 2 runs (77 atoms): 686 to 909 s each on 16 vCPUs (AMD EPYC, Intel Xeon)."]}